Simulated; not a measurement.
{"reaction": "SiH3Cl + H2O → SiH3(OH) + HCl", "what": "Exchange of Cl in chlorosilane with H2O, in the gas", "ligands": {"OH": "hydroxo"}, "about": "Each species is calculated as one uncharged molecule in vacuum, in its lowest form found, whatever its form in a real solid, liquid or vapour. Molecules are chosen to fill series, and some have never been made.", "series": ["Exchange of X in SiH3X with H2O, in the gas", "Exchange of Cl in SiClZ3 with H2O, in the gas", "Exchange of Cl in SiH3Cl with a co-reactant, in the gas"], "method": {"program": "The DFT code, in Gaussian basis sets, with all electrons and scalar relativity (X2C).", "structures": "Shapes, conformers and spins were searched with the learned potential OrbMol-v2. The lowest few of each spin were then relaxed in PBE0-D3(BJ), which also gave the harmonic vibrations. That used x2c-TZVPPall on C and H, and the energies' basis on other atoms.", "energies": "Single points on those structures, each with a search for lower electronic states, in x2c-TZVPPall (quadruple zeta from K on) with added diffuse functions, and with no counterpoise correction. Open shells are unrestricted, and so is a singlet where that lowers it. Each species has the spin that is lowest in ωB97M-V, which is the main method. ωB97M(2) is a double hybrid.", "CCSD(T)": "On restricted Hartree–Fock orbitals, in x2c-TZVPPall, plus MP2's change on going to x2c-QZVPPall with added diffuse functions. Hf to Hg instead have cc-pwCVTZ-PP and cc-pwCVQZ-PP, with core potentials. The valence is correlated, with any shells just under it, and the rest is frozen. It isn't extrapolated to a complete basis.", "thermal_terms": "An ideal gas at 1 bar, of rigid rotors with PBE0-D3(BJ)'s unscaled harmonic vibrations. The entropy of modes under about 100 cm⁻¹ is damped by Grimme's formula. Only one conformer counts, so entropies and free energies of floppy molecules are rough. All the methods share these terms, and the spin–orbit shift.", "charges_and_bond_orders": "Intrinsic charges and spin populations come from the DFT code's own form of intrinsic atomic orbitals, and bond orders are Wiberg–Mayer indices in similar orbitals.", "spin_orbit_coupling": "Only degenerate radicals' first-order lowering is counted, from their PBE0 orbitals, or for a free atom from the DFT code's built-in PBE atom."}, "check_against_measurements": "On 30 measured exchange enthalpies (nearly all the mean, per ligand, of replacing all of a centre's halides, methyls or hydrides with HF or water), ωB97M-V is off by a mean of 5 kJ/mol (11%), and passes the marks that were set beforehand. Its changes between like molecules are 19% off, and 58 of the 58 clear ones have the right sign. The other methods' mean errors are PBE0-D3(BJ) 15% on 32, r²SCAN-D4 10% on 32, ωB97M(2) 9.7%, CCSD(T) 7.6%. Cases that the two ωB97M functionals were probably fitted to don't count for those.", "check_of_the_search": "Of 139 random reactions that were searched again, with 2.5 times the effort and other random starts, 0 of 263 species and 2 of 32 saddles came out over 4 kJ/mol lower. The largest fall in a barrier was 41 kJ/mol (13%). The reaction enthalpies moved by a mean of 0.1 kJ/mol (0.04%). That leaves out 1 whose repeat hadn't ended.", "products_less_reactants": {"enthalpy_at_298_K_kJ_per_mol": {"ωB97M-V": 5.6, "PBE0-D3(BJ)": 11.0, "r²SCAN-D4": 5.8, "ωB97M(2)": 4.3, "CCSD(T)": 3.2}, "agreement": "The 5 values leave its sign open, as at least one is within 4 kJ/mol of zero. They span 8 kJ/mol, or 138% of ωB97M-V's.", "its_parts_kJ_per_mol": {"ωB97M-V electronic energy": 12.1, "spin–orbit shift": 0.0, "PBE0-D3(BJ) zero-point energy": -6.4, "heating to 298 K": -0.1}, "PBE0-D3(BJ)_entropy_at_298_K_J_per_mol_K": 5, "ωB97M-V_Gibbs_energy_at_1_bar_kJ_per_mol": {"298 K": 4, "500 K": 3, "700 K": 2}, "D3(BJ)_dispersion's_part_of_PBE0's_value_kJ_per_mol": 1.1}, "barrier": {"path": "One step, in the reactant's spin, in which one molecule of the co-reactant binds to the centre, and passes a hydrogen to the leaving ligand's donor atom. No other mechanism was searched, and one may be faster. Any complex of the two reactants isn't calculated here. Where a Lewis acid meets a base such as NH3 or H2O, the barrier from their complex can be higher by 100 kJ/mol or more.", "search": "It's the lowest found in 16 tries with the learned potential OrbMol-v2, refined in PBE0-D3(BJ). It was followed downhill to both sides in PBE0-D3(BJ) too.", "check_against_measurements": "This kind of step is unchecked, as the check had no such case. A check on 9 measured activation energies (of β-hydride elimination from alkyls of B, Al and Ga, and of the decay of SiH4, Si2H6 and GeH4) missed its marks, as only 5 gave a saddle in PBE0. With ωB97M-V added for such saddles, 9 of the same cases give one, and ωB97M-V is off by a mean of 10 kJ/mol (6.3%), and most on Si2H6, whose saddle lies under its products. Its changes between like molecules are 83% off, and too few are clear for a verdict.", "from_the_separate_reactants_to_the_saddle_without_tunnelling": {"enthalpy_at_298_K_kJ_per_mol": {"ωB97M-V": 80.2, "PBE0-D3(BJ)": 76.6, "r²SCAN-D4": 74.3, "ωB97M(2)": 86.1, "CCSD(T)": 89.0}, "agreement": "The 5 values agree on its sign. They span 15 kJ/mol, or 18% of ωB97M-V's.", "its_parts_kJ_per_mol": {"ωB97M-V electronic energy": 78.1, "spin–orbit shift": 0.0, "PBE0-D3(BJ) zero-point energy": 8.4, "heating to 298 K": -6.3}, "PBE0-D3(BJ)_entropy_at_298_K_J_per_mol_K": -138, "ωB97M-V_Gibbs_energy_at_1_bar_kJ_per_mol": {"298 K": 121, "500 K": 150, "700 K": 177}, "D3(BJ)_dispersion's_part_of_PBE0's_value_kJ_per_mol": -5.5}, "saddle_in_PBE0-D3(BJ)": {"imaginary_wavenumber_cm⁻¹": 150, "breaking": [{"bond": "O–H", "length_Å": 1.01, "order": 0.63}, {"bond": "Si–Cl", "length_Å": 2.456, "order": 0.4}], "forming": [{"bond": "Cl–H", "length_Å": 1.915, "order": 0.19}, {"bond": "Si–O", "length_Å": 1.854, "order": 0.48}], "moving_hydrogen's_intrinsic_charge_e": 0.4, "centre's_intrinsic_charge_e": 0.81, "atoms_Å": "Si 0.000 0.000 0.000; H 1.338 -0.685 0.106; H 0.317 1.167 -0.844; H -0.406 0.175 1.404; Cl -2.336 0.424 -0.628; O -0.622 -1.552 -0.801; H -1.518 -1.230 -1.140; H -0.055 -1.988 -1.446"}}, "rates": {"method": "Transition-state theory for this one path, with no tunnelling or recrossing, for a free precursor molecule in 100 Pa of the co-reactant. It's capped where the step or its reverse would outrun the collisions of hard spheres 5 Å across. Where the two bind by over about 90 kJ/mol, most of the precursor can be held as their complex, and reacts more slowly than this. It's the forward rate alone, in the high-pressure limit, so a small molecule at a reactor's pressure can be far slower, and a surface far faster. The rates aren't checked against measurements, and an error of 10 kJ/mol changes one 8-fold at 300 °C. The methods share their entropies, whose error can be tenfold too, and isn't in the spread.", "200 °C": {"log10_of_the_rate_per_s": {"ωB97M-V": -6.1, "PBE0-D3(BJ)": -5.7, "r²SCAN-D4": -5.5, "ωB97M(2)": -6.8, "CCSD(T)": -7.1}, "spread_across_methods_in_powers_of_ten": 1.6, "in_ωB97M-V": {"set_by": "the saddle", "ΔH_kJ_per_mol": 80, "log10_of_the_prefactor_of_exp(−ΔH/RT)_per_s": 2.7}}, "300 °C": {"log10_of_the_rate_per_s": {"ωB97M-V": -4.5, "PBE0-D3(BJ)": -4.2, "r²SCAN-D4": -4.0, "ωB97M(2)": -5.0, "CCSD(T)": -5.3}, "spread_across_methods_in_powers_of_ten": 1.3, "in_ωB97M-V": {"set_by": "the saddle", "ΔH_kJ_per_mol": 80, "log10_of_the_prefactor_of_exp(−ΔH/RT)_per_s": 2.8}}, "400 °C": {"log10_of_the_rate_per_s": {"ωB97M-V": -3.3, "PBE0-D3(BJ)": -3.1, "r²SCAN-D4": -2.9, "ωB97M(2)": -3.8, "CCSD(T)": -4.0}, "spread_across_methods_in_powers_of_ten": 1.1, "in_ωB97M-V": {"set_by": "the saddle", "ΔH_kJ_per_mol": 80, "log10_of_the_prefactor_of_exp(−ΔH/RT)_per_s": 2.9}}}, "species": [{"species": "SiH3Cl", "name": "chlorosilane", "formula": "H3ClSi", "spin": "singlet", "starts_relaxed": {"by the learned potential": 16, "by DFT, until clearly higher": 3}, "in_PBE0-D3(BJ)": {"bonds_to_the_centre": [{"ligand": "H", "count": 3, "distances_Å": {"Si–H": 1.48}, "bond_order": 0.94, "relaxed_force_constant_N_per_m": 290, "ligand's_intrinsic_charge_e": -0.12}, {"ligand": "Cl", "count": 1, "distances_Å": {"Si–Cl": 2.055}, "bond_order": 0.91, "relaxed_force_constant_N_per_m": 284, "ligand's_intrinsic_charge_e": -0.34}], "angles_degrees": {"Cl–Si–H": [108], "H–Si–H": [110]}, "centre's_charge_e": {"intrinsic": 0.7, "Bader": 2.76}, "dipole_moment_D": 1.29, "highest_filled_level_eV": -9.04, "orbital_gap_eV": 8.58, "zero_point_energy_kJ_per_mol": 68.4, "entropy_at_298_K_J_per_mol_K": 251, "strongest_harmonic_infrared_bands_[cm⁻¹,km/mol]": [[548, 68], [654, 44], [940, 341], [2242, 52], [2255, 182]], "atoms_Å": "Si 0.000 0.000 0.000; H 1.077 -0.801 -0.624; H 0.398 1.422 0.091; H -0.330 -0.532 1.341; Cl -1.676 -0.131 -1.182"}}, {"species": "H2O", "name": "water", "formula": "H2O", "smiles": "O", "spin": "singlet"}, {"species": "SiH3(OH)", "name": "hydroxysilane", "formula": "H4OSi", "spin": "singlet", "starts_relaxed": {"by the learned potential": 24, "by DFT, until clearly higher": 3}, "in_PBE0-D3(BJ)": {"bonds_to_the_centre": [{"ligand": "H", "count": 3, "distances_Å": {"Si–H": 1.479}, "bond_order": 0.94, "relaxed_force_constant_N_per_m": 291, "ligand's_intrinsic_charge_e": -0.13}, {"ligand": "OH", "count": 1, "distances_Å": {"Si–O": 1.649}, "bond_order": 0.8, "relaxed_force_constant_N_per_m": 463, "ligand's_intrinsic_charge_e": -0.46}], "angles_degrees": {"H–Si–H": [108, 110], "H–Si–O": [106, 112]}, "centre's_charge_e": {"intrinsic": 0.92, "Bader": 2.87}, "dipole_moment_D": 1.28, "highest_filled_level_eV": -8.76, "orbital_gap_eV": 8.26, "zero_point_energy_kJ_per_mol": 100.8, "entropy_at_298_K_J_per_mol_K": 258, "strongest_harmonic_infrared_bands_[cm⁻¹,km/mol]": [[196, 96], [846, 185], [986, 173], [2205, 253], [2254, 96]], "atoms_Å": "Si 0.000 0.000 0.000; H -0.034 -1.278 -0.745; H -1.348 0.300 0.552; H 0.952 -0.102 1.139; O 0.478 1.142 -1.089; H 0.560 2.045 -0.787"}}, {"species": "HCl", "name": "hydrogen chloride", "formula": "HCl", "smiles": "Cl", "spin": "singlet"}], "run_times": ["search over shapes, conformers and spins, with the learned potential OrbMol-v2, 4 runs (2 to 6 atoms): 9 to 13 s each on 4 vCPUs (AMD EPYC).", "PBE0-D3(BJ) relaxations and vibrations, in the DFT code, 4 runs (2 to 6 atoms): 4 to 22 s each on 4 vCPUs (AMD EPYC).", "single points in four functionals, with PBE0's charges and bond orders, in the DFT code, 5 runs (2 to 8 atoms): 8 to 45 s each on 4 vCPUs (AMD EPYC).", "CCSD(T) in a triple-zeta basis, and MP2 in a quadruple-zeta one, in the DFT code, 4 runs (2 to 6 atoms): 3 to 6 s each on 4 vCPUs (AMD EPYC).", "search for the saddle point, with the learned potential OrbMol-v2 (8 atoms): 87 s on 4 vCPUs (AMD EPYC).", "PBE0-D3(BJ) saddle search and vibrations, in the DFT code (8 atoms): 113 s on 4 vCPUs (AMD EPYC).", "CCSD(T) in a triple-zeta basis, and MP2 in a quadruple-zeta one, in the DFT code (8 atoms): 13 s on 8 vCPUs (AMD EPYC)."]}